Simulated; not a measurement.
{"material": "amorphous SiO₂/largely crystalline HfO₂ with an oxide layer of 75% Dy and 25% Ce", "family": "dipole layers between amorphous silica and largely crystalline hafnia", "design": {"dopant": "Ce", "codopant": "Dy", "share": 75}, "added_cations_1e14_per_cm2": {"Ce": 1.81, "Dy": 5.44}, "method": "Learned potentials made this structure. NEP89 quenched the two films, and PET-MAD relaxed them, and then, with every mass set to 25 u, melted the middle of the stack at 5000 K, held it at 3200 K for 4.5 ps, cooled it to 1400 K in 9 ps and then to 100 K, and relaxed it. r²SCAN in our DFT code at 500 eV (PAW, Γ point, dipole correction) then relaxed it for up to 12 steps, towards 0.12 eV/Å. Atoms tagged 0 stayed where the potentials put them, and those tagged 2 moved as one body. The undoped stacks' and crystalline oxides' values were calculated beforehand in our DFT code, with the same PAW files. A threshold shift is the vacuum step of a blank, which is the same stack with a layer of HfO₂, less this stack's. The learned potential is poor for open 4f shells, so it melted Y in place of Dy, and only the DFT relaxation tells the two apart. There Dy is trivalent, with its 4f electrons held in the core, so their levels are left out of the gap.", "check_against_measurements": "This method missed its check: for six elements, differences between mean shifts were 0.32 V off, where 0.25 was allowed and predicting no change gives 0.44. That supports a large change's direction, and not its size. The other quantities are unchecked. No measured shift was compared for Ce. Measured with Dy alone, in other stacks: about −0.25 V from a 1 nm cap, of which an unknown share reached the interface (Van Elshocht et al., Journal of Vacuum Science and Technology B 27, 209, 2009).", "limits": "There is no silicon channel, gate metal or fixed charge, and the layer was put at the interface by hand. The potentials have no explicit long-range electrostatics. PET-MAD's energies favour large dipoles more than r²SCAN's do, so it probably exaggerates differences between layers. The slab's free faces can set its gap. The melt's height is fixed by an assumed volume for each oxide, which the added thickness mostly repeats.", "note": "This is one small glass. Its step scatters from glass to glass by 0.6 to 1.2 V, depending on the layer, so only the mean of many is a prediction. A state's shares are as our DFT code divides it among the atoms, and another division would give other shares.", "caution": "Some of these results are doubtful; see the notes after them.", "zero_of_the_shifts": "The blank only adds HfO₂ to HfO₂, which should shift nothing, yet its vacuum step lies 0.26 ± 0.05 V from that of the stack with no layer, for an unknown cause. So the zero of these shifts is unsure by about that much, and those from the blank were mostly more negative than the measured ones.", "threshold_shift_of_all_cells_V": {"mean": -0.515, "standard_error": 0.065, "cells": 123, "mean_from_the_stack_with_no_layer": -0.246}, "r2SCAN": {"vacuum_step_hafnia_less_silica_eV": -0.442, "slab_gap_eV": 0.636, "highest_filled_state_shares": {"O": 0.95, "Si": 0.0, "Hf": 0.05, "Ce": 0.0, "Dy": 0.0}, "lowest_empty_state_shares": {"O": 0.04, "Si": 0.0, "Hf": 0.0, "Ce": 0.96, "Dy": 0.0}, "threshold_shift_V": -0.649, "largest_force_left_eV_per_angstrom": 0.19, "dopants": {"Ce": {"effective_coordination_number": 4.84, "oxygen_bond_angstrom": 2.215, "share_of_its_oxygens_on_Si": 0.45, "share_of_its_oxygens_on_Hf": 0.45}, "Dy": {"effective_coordination_number": 5.4, "oxygen_bond_angstrom": 2.27, "share_of_its_oxygens_on_Si": 0.48, "share_of_its_oxygens_on_Hf": 0.52}}, "Si_O_Si_bridges": 41, "oxygens_on_one_Si": 14, "O_O_bonds": 0}, "structure_from_the_learned_potentials": {"cell_angstrom": [10.5, 10.5, 29.0], "elements": "O O O Si O O Si Si O O O O O O Si O O Si Si O O O Si O O Si Si Si Si O O O Si Si O O O O O O O O O Si O Si O O O O O O Si Si Si O Si O Si O Si O O Si O Si Si O O O O O O O Hf Hf O O O Hf O O O Hf O Hf Hf O O O O Hf O Hf O O Hf O Hf O Hf O O Hf O Hf O O O O O O Hf O O O O Hf Hf Hf O O O O O Hf O Hf O O O Hf Hf Hf O O Hf O Hf O O O O O O O O O O Ce O Dy O Ce O O Dy O O Dy Dy O Dy O Dy", "tags": "010101000100110001111001111100000010100001110011001100111000000011110011212111122111122221111111211112222122122221112211222111121211211221221121111111111111111111111", "positions_angstrom": [[1.491, 1.993, 8.73], [2.514, 3.918, 10.466], [9.067, 2.102, 5.224], [6.321, 9.304, 10.696], [9.126, 8.83, 7.381], [5.901, 4.343, 10.472], [10.117, 4.784, 8.105], [3.852, 3.66, 6.393], [1.049, 8.034, 7.448], [5.701, 8.303, 9.617], [8.272, 7.332, 5.381], [5.706, 0.946, 7.951], [6.952, 2.103, 9.781], [0.312, 10.109, 9.02], [5.2, 6.271, 7.007], [8.322, 10.027, 5.186], [3.523, 3.583, 7.953], [1.128, 0.772, 9.793], [10.293, 0.984, 12.465], [6.104, 2.712, 14.622], [9.092, 8.862, 14.03], [2.605, 4.09, 5.48], [10.39, 8.672, 8.384], [2.449, 0.098, 10.48], [7.803, 6.223, 10.527], [5.591, 2.71, 10.458], [8.16, 9.625, 12.934], [6.859, 5.286, 11.48], [1.323, 4.971, 5.855], [8.034, 4.657, 5.578], [4.728, 7.453, 6.001], [4.507, 6.543, 8.455], [7.152, 0.854, 8.702], [3.943, 8.838, 6.297], [3.266, 8.108, 10.366], [4.949, 4.838, 6.303], [9.978, 4.979, 9.714], [9.481, 3.463, 7.401], [6.614, 1.457, 5.505], [8.233, 0.871, 7.483], [0.058, 4.29, 5.115], [7.331, 10.145, 9.741], [2.921, 9.161, 12.759], [4.216, 7.982, 9.068], [1.112, 4.947, 7.483], [1.286, 8.006, 5.836], [0.357, 1.549, 11.016], [0.853, 0.325, 13.431], [4.82, 10.1, 5.87], [6.773, 6.34, 7.268], [7.801, 4.525, 12.585], [9.929, 7.71, 9.595], [9.26, 3.594, 5.784], [5.319, 1.043, 6.36], [2.865, 2.913, 9.24], [1.867, 6.482, 15.069], [3.323, 9.483, 11.278], [9.29, 6.03, 7.466], [9.034, 8.709, 5.757], [0.013, 8.662, 5.107], [8.076, 6.075, 6.384], [2.578, 8.879, 5.447], [1.52, 6.485, 5.358], [8.101, 0.973, 5.86], [7.19, 8.733, 11.938], [1.364, 4.949, 14.753], [9.432, 6.437, 10.44], [10.104, 6.369, 11.872], [3.565, 8.89, 7.876], [4.25, 2.17, 5.964], [4.95, 10.039, 11.347], [9.183, 10.407, 11.958], [6.899, 5.29, 23.186], [5.822, 4.702, 16.856], [4.187, 5.527, 23.286], [4.526, 8.954, 19.538], [7.87, 0.369, 16.24], [6.102, 10.285, 19.769], [0.833, 9.873, 16.452], [4.304, 1.624, 23.326], [8.211, 0.176, 23.328], [9.337, 9.714, 18.393], [0.095, 2.245, 18.319], [0.581, 8.597, 18.64], [3.046, 8.868, 15.522], [6.969, 7.218, 22.5], [1.405, 3.483, 21.717], [5.266, 7.24, 23.719], [10.485, 3.407, 23.305], [2.74, 1.98, 17.486], [5.015, 7.051, 18.876], [1.519, 3.512, 17.964], [8.255, 3.745, 16.332], [2.8, 0.04, 16.712], [8.379, 1.173, 20.999], [2.276, 3.877, 19.869], [9.562, 8.998, 23.121], [0.039, 4.959, 21.266], [3.828, 5.323, 19.586], [7.887, 5.734, 18.205], [9.653, 0.96, 19.403], [8.028, 7.976, 23.893], [8.314, 6.1, 21.355], [9.177, 5.027, 22.88], [5.694, 1.874, 21.893], [9.264, 5.47, 16.464], [2.718, 2.034, 22.244], [4.897, 5.314, 21.471], [4.456, 10.094, 17.87], [2.333, 4.94, 22.723], [2.982, 10.416, 23.485], [8.486, 8.931, 21.411], [6.389, 3.796, 21.738], [1.795, 3.88, 15.871], [3.395, 9.549, 21.087], [2.725, 6.664, 20.495], [10.26, 6.687, 23.366], [4.177, 8.854, 22.955], [6.328, 6.769, 17.271], [6.928, 3.538, 18.277], [4.634, 3.574, 23.8], [5.495, 10.435, 23.446], [8.022, 3.214, 22.784], [7.877, 1.683, 18.548], [0.027, 7.178, 19.894], [9.286, 5.559, 19.688], [7.912, 3.932, 20.133], [9.388, 1.719, 22.662], [3.759, 1.041, 15.212], [0.209, 0.27, 23.273], [5.413, 3.91, 19.576], [6.515, 0.338, 17.856], [6.831, 0.034, 21.82], [3.13, 7.123, 16.547], [6.862, 8.718, 17.382], [2.88, 7.268, 23.181], [1.691, 0.138, 21.752], [2.583, 8.383, 18.149], [1.297, 6.745, 21.974], [5.802, 8.688, 21.552], [0.346, 1.787, 21.13], [4.931, 6.876, 15.85], [0.839, 8.714, 22.089], [5.695, 2.083, 17.394], [3.03, 5.3, 17.698], [0.955, 10.224, 19.803], [5.13, 2.537, 12.019], [5.692, 5.93, 12.432], [7.726, 6.574, 15.68], [3.714, 4.65, 12.202], [4.172, 4.459, 14.18], [1.311, 8.917, 14.211], [10.208, 5.027, 14.685], [8.858, 8.989, 16.282], [4.24, 2.153, 9.739], [1.665, 4.503, 13.207], [4.207, 3.09, 16.127], [9.58, 2.25, 13.216], [10.133, 7.396, 17.034], [6.308, 5.049, 14.54], [5.124, 0.978, 13.527], [7.159, 0.22, 13.618], [10.074, 4.29, 12.404], [10.422, 4.891, 18.062], [8.103, 2.046, 14.935]]}, "structure_after_r2SCAN": {"cell_angstrom": [10.5, 10.5, 29.0], "elements": "O O O Si O O Si Si O O O O O O Si O O Si Si O O O Si O O Si Si Si Si O O O Si Si O O O O O O O O O Si O Si O O O O O O Si Si Si O Si O Si O Si O O Si O Si Si O O O O O O O Hf Hf O O O Hf O O O Hf O Hf Hf O O O O Hf O Hf O O Hf O Hf O Hf O O Hf O Hf O O O O O O Hf O O O O Hf Hf Hf O O O O O Hf O Hf O O O Hf Hf Hf O O Hf O Hf O O O O O O O O O O Ce O Dy O Ce O O Dy O O Dy Dy O Dy O Dy", "tags": "010101000100110001111001111100000010100001110011001100111000000011110011212111122111122221111111211112222122122221112211222111121211211221221121111111111111111111111", "positions_angstrom": [[1.491, 1.993, 8.73], [2.508, 3.898, 10.442], [9.067, 2.102, 5.224], [6.398, 9.28, 10.562], [9.126, 8.83, 7.381], [5.902, 4.292, 10.415], [10.117, 4.784, 8.105], [3.852, 3.66, 6.393], [1.049, 8.034, 7.448], [5.755, 8.297, 9.489], [8.272, 7.332, 5.381], [5.706, 0.946, 7.951], [6.948, 2.047, 9.817], [0.321, 10.101, 9.008], [5.2, 6.271, 7.007], [8.322, 10.027, 5.186], [3.523, 3.583, 7.953], [1.112, 0.78, 9.773], [10.239, 0.873, 12.369], [6.113, 2.514, 14.548], [9.043, 8.684, 13.894], [2.605, 4.09, 5.48], [10.39, 8.672, 8.384], [2.458, 0.151, 10.445], [7.813, 6.174, 10.517], [5.573, 2.671, 10.443], [8.129, 9.488, 12.833], [6.861, 5.213, 11.444], [1.323, 4.971, 5.855], [8.034, 4.657, 5.578], [4.728, 7.453, 6.001], [4.507, 6.543, 8.455], [7.152, 0.854, 8.702], [3.943, 8.838, 6.297], [3.345, 8.194, 10.396], [4.949, 4.838, 6.303], [9.979, 4.944, 9.707], [9.481, 3.463, 7.401], [6.614, 1.457, 5.505], [8.233, 0.871, 7.483], [0.058, 4.29, 5.115], [7.44, 10.098, 9.642], [3.284, 9.514, 12.764], [4.236, 7.992, 9.058], [1.112, 4.947, 7.483], [1.286, 8.006, 5.836], [0.268, 1.547, 10.946], [0.881, 0.156, 13.173], [4.82, 10.1, 5.87], [6.773, 6.34, 7.268], [7.806, 4.402, 12.5], [9.952, 7.681, 9.599], [9.26, 3.594, 5.784], [5.319, 1.043, 6.36], [2.86, 2.895, 9.225], [1.984, 6.135, 14.963], [3.46, 9.631, 11.204], [9.29, 6.03, 7.466], [9.034, 8.709, 5.757], [0.013, 8.662, 5.107], [8.076, 6.075, 6.384], [2.578, 8.879, 5.447], [1.52, 6.485, 5.358], [8.101, 0.973, 5.86], [7.175, 8.618, 11.804], [1.421, 4.626, 14.673], [9.448, 6.399, 10.452], [10.126, 6.264, 11.875], [3.565, 8.89, 7.876], [4.25, 2.17, 5.964], [5.076, 10.152, 11.101], [9.122, 10.314, 11.855], [6.977, 4.859, 23.087], [5.938, 4.365, 16.785], [4.265, 5.096, 23.187], [4.637, 8.569, 19.474], [7.885, -0.02, 16.099], [6.195, 9.89, 19.676], [1.004, 9.735, 16.027], [4.382, 1.193, 23.226], [8.289, -0.256, 23.229], [9.532, 9.356, 18.193], [0.2, 1.904, 18.284], [0.637, 8.119, 18.63], [3.217, 8.546, 15.403], [7.047, 6.786, 22.4], [1.483, 3.052, 21.618], [5.344, 6.809, 23.62], [10.563, 2.976, 23.206], [2.855, 1.652, 17.427], [5.087, 6.676, 18.776], [1.611, 3.172, 17.87], [8.364, 3.406, 16.304], [2.909, -0.247, 16.613], [8.463, 0.738, 20.895], [2.374, 3.508, 19.772], [9.64, 8.566, 23.022], [0.122, 4.517, 21.174], [3.923, 4.927, 19.489], [8.005, 5.416, 18.134], [9.755, 0.571, 19.306], [8.106, 7.544, 23.793], [8.392, 5.669, 21.256], [9.256, 4.596, 22.78], [5.772, 1.442, 21.793], [9.362, 5.148, 16.404], [2.796, 1.602, 22.144], [4.976, 4.883, 21.372], [4.525, 9.704, 17.802], [2.411, 4.508, 22.624], [3.06, 9.985, 23.386], [8.564, 8.499, 21.311], [6.467, 3.364, 21.638], [1.827, 3.523, 15.762], [3.479, 9.151, 20.982], [2.828, 6.279, 20.383], [10.339, 6.256, 23.266], [4.255, 8.422, 22.856], [6.428, 6.412, 17.231], [7.051, 3.131, 18.169], [4.713, 3.143, 23.701], [5.573, 10.003, 23.346], [8.1, 2.783, 22.685], [7.976, 1.254, 18.425], [0.112, 6.733, 19.878], [9.373, 5.095, 19.614], [8.078, 3.48, 19.991], [9.467, 1.288, 22.563], [3.841, 0.783, 15.161], [0.288, -0.162, 23.174], [5.552, 3.515, 19.491], [6.577, -0.05, 17.754], [6.909, -0.397, 21.72], [3.238, 6.801, 16.408], [6.985, 8.35, 17.323], [2.958, 6.836, 23.082], [1.769, -0.294, 21.653], [2.572, 7.98, 17.983], [1.375, 6.313, 21.875], [5.88, 8.257, 21.453], [0.427, 1.365, 21.033], [5.068, 6.53, 15.757], [0.917, 8.282, 21.989], [5.806, 1.719, 17.259], [3.18, 4.89, 17.562], [1.028, 9.798, 19.713], [5.09, 2.498, 11.994], [5.685, 5.803, 12.42], [7.835, 6.253, 15.614], [3.728, 4.496, 12.212], [4.176, 4.246, 14.152], [1.505, 8.863, 14.092], [10.269, 4.751, 14.597], [8.922, 8.631, 16.147], [4.234, 2.128, 9.702], [1.69, 4.205, 13.112], [4.3, 2.837, 16.099], [9.538, 2.091, 13.194], [10.266, 7.072, 16.924], [6.351, 4.821, 14.492], [5.074, 0.778, 13.416], [7.112, 0.059, 13.513], [10.059, 4.134, 12.34], [10.539, 4.557, 17.961], [8.072, 1.752, 14.898]]}, "notes_on_the_results": {"known_limit": "Where our DFT code holds a lanthanide's 4f shell in the core, it uses pslibrary's PAW files with an added f projector. That projector was set by agreement with VASP, so a repeat in VASP isn't wholly independent. "}, "run_times": ["melt and quench of 2 cells with the learned potential PET-MAD, 64 runs (165 atoms): 2,135 to 6,013 s each on 4 vCPUs (AMD EPYC, Intel Xeon).", "r²SCAN relaxation in our DFT code, 128 runs (165 atoms): 300 to 4,334 s each on 16 vCPUs (AMD EPYC, Intel Xeon).", "HSE06 single point in our DFT code, 4 runs (165 atoms): 596 to 1,143 s each on 16 vCPUs (AMD EPYC, Intel Xeon)."]}